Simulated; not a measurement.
{"film": "amorphous CaMgSi₂O₆", "guest": "Pt", "method": "Plane-wave PAW DFT in our DFT code, at Γ, in fixed periodic cells with one added atom of the guest. Many starts were proposed by a learned potential, and r²SCAN found every structure here, with a cutoff of 330 eV, coarse grids and a held total spin. Energies are single points at those structures, with a free spin and the program's search for lower electronic states, in r²SCAN, r²SCAN+rVV10 and PBEsol at 570 eV, and in HSE06 and DD-PBE0 at 510 eV. (The cutoffs are smooth, and the program's warnings quote their upper ends, 10% higher.) Another method may prefer another site, spin or path than r²SCAN's. DD-PBE0 is PBE0 with 1/ε∞ of exact exchange, here 0.38. A full shell with a wide gap was tested for a magnetic state only in r²SCAN. There is no spin–orbit coupling, and no thermal or zero-point term. A cell's highest filled and lowest empty Kohn–Sham levels are given where they lie at the guest, shifted for its images, which can put them outside the gap.", "cells": "The film is modelled by 6 periodic cells, with no surface, which were chosen from 8 for a low energy, a wide gap and few dangling bonds. First the learned potential PET-MAD-S 1.6 quenched them from the melt at a median rate of about 70 K/ps, with springs to keep hot anions from pairing. r²SCAN, in an earlier build of our DFT code, then aged each by keeping whichever of over 100 local disturbances lowered it, and r²SCAN+rVV10 relaxed it to zero stress. This record uses 2 of them.", "check_against_measurements": "We found no measured energy of solution or charge level to check these against. Ten ions' bonds in silica, two silicate glasses and As₂Se₃ were a mean of 3.7% from those in X-ray absorption, and mostly too long, which missed our mark of 3%. The measured ions have compensating charges nearby, which these lack, and six are in a glass of another composition.", "known_errors": "Cells scatter by a median 0.14 eV, and in 10 trials another seed's first search moved the stablest energy by a mean of 0.15 eV (each about 6% of a typical one), and at worst by 0.65 eV. In cells four times as large, 9 energies at charge +1 moved by a mean of 0.02 eV (about 1%), 16 at +2 by 0.10 eV (2%), and 10 at higher charges by 0.25 eV (5%), and at worst by 0.53 eV. About a tenth of charged sites have a potential that is centred away from the guest, and can be further off. VASP's r²SCAN, at the same structures, differed from 21 energies of solution by a mean of 0.04 eV (1.5%). A search twice as hard found a site over 0.1 eV lower for 16 of 81 charges, and ended that much higher for 3. Real films have rarer and deeper sites, and other defects, than a few small cells do, and their density may differ.", "film_alone": {"atoms_in_a_cell": {"Ca": 11, "Mg": 11, "O": 66, "Si": 22}, "density_g_per_cm3": 2.88, "r²SCAN_permittivity_at_Γ_as_a_median_of_three_cells": {"static": 7.91, "optical": 2.63}, "gap_at_Γ_eV": {"r²SCAN": 4.8, "r²SCAN+rVV10": 4.7, "PBEsol": 4.13, "HSE06": 5.9, "DD-PBE0": 7.95}}, "definitions": "An energy of solution is that of moving one atom from its own crystal (fcc Pt, relaxed in each semilocal method on a dense mesh), or from the vacuum, to the lowest site found in a cell. Any electrons go to or from the middle of that method's gap. A real contact sets another Fermi level, and each eV higher adds the charge × 1 eV, so a negative energy needn't mean that the metal dissolves. A charge is the whole cell's, and needn't be the guest's oxidation state. Its images are corrected by Kumagai and Oba's scheme. Charges from −1 to +4 were tried. A learned potential relaxed over 100 starts in a cell, in its voids and its bonds, and at each charge r²SCAN relaxed the lowest few and some others. In cell 1 r²SCAN also started from low sites found there for Ni, Fe and Mo. In cell 2 r²SCAN also started from low sites found there for Au, Mo and Rh. The guest replaces no atom, so a slow reaction with the film could end lower. A charge has values only if r²SCAN leaves no loose electron, hole or spin in the film in at least half of the cells, though the film's own bonds may take up or give a pair of electrons. A level under 0 or over the gap lies in a band. Two of the film's atoms count as bonded up to 0.33 Å over their covalent radii's sum, unless both are Si, Ge, B or P and they share two or more N, O or C neighbours. A bond is listed as broken or made only if their distance also changes by over 0.5 Å, and a metal's contacts with metals, Si or Ge aren't listed.", "stablest_charge_at_mid-gap": {"r²SCAN": "0", "r²SCAN+rVV10": "0", "PBEsol": "0", "HSE06": "0"}, "its_mean_energy_of_solution_eV": {"from_its_crystal": {"r²SCAN": 2.17, "r²SCAN+rVV10": 2.14, "PBEsol": 2.34}, "from_the_free_atom": {"r²SCAN": -3.5, "r²SCAN+rVV10": -3.97, "PBEsol": -4.07, "HSE06": -2.72}}, "references'_moments_μB": {"the_free_atom": 2.0}, "mean_charge_levels_over_the_valence_edge_eV": {"r²SCAN": {"+4/+3": 0.25, "+3/+2": 0.78, "+2/0": 1.82, "0/−1": 3.91}, "r²SCAN+rVV10": {"+4/+3": 0.26, "+3/+2": 0.78, "+2/0": 1.82, "0/−1": 3.92}, "PBEsol": {"+4/+3": 0.3, "+3/+2": 0.48, "+2/0": 1.63, "0/−1": 3.69}, "HSE06": {"+4/+3": 1.01, "+3/+2": 1.5, "+2/0": 2.7, "0/−1": 4.88}, "DD-PBE0": {"+4/+3": 2.04, "+3/+2": 2.71, "+2/0": 3.94, "0/−1": 6.15}}, "methods_agree_on": {"the_stablest_charge": true, "the_sign_from_its_crystal": true, "the_sign_from_the_free_atom": true}, "by_charge": {"−1": {"mean_from_its_crystal_eV": {"r²SCAN": 3.68, "r²SCAN+rVV10": 3.7, "PBEsol": 3.97}, "mean_from_the_free_atom_eV": {"r²SCAN": -1.99, "r²SCAN+rVV10": -2.41, "PBEsol": -2.45, "HSE06": -0.79, "DD-PBE0": -0.42}, "r²SCAN_lowest_sites": {"cell 1": {"charge_correction_in_that_eV": 0.21, "film's_bonds_changed": {"broken": {"Ca–O": 20, "Mg–O": 12, "Si–O": 4}, "made": {"Ca–O": 19, "Mg–O": 14, "Si–O": 3}}, "neighbours_Å": "O 2.17, Si 2.17, O 2.23, Ca 2.83", "guest's_Bader_charge_e": -0.86, "cell's_moment_μB": 1.0, "guest's_Hirshfeld_moment_μB": 0.49, "highest_filled_level": {"over_the_film's_valence_edge_eV": 3.34, "share_on_the_guest": 0.43}, "lowest_empty_level": {"over_the_film's_valence_edge_eV": 4.53, "share_on_the_guest": 0.45}}, "cell 2": {"from_its_crystal_eV": 3.41, "charge_correction_in_that_eV": 0.27, "film's_bonds_changed": {"broken": {"Ca–O": 1, "Mg–O": 1, "Si–O": 2}, "made": {"Ca–O": 3, "Mg–O": 1}}, "neighbours_Å": "O 2.13, Si 2.24, O 2.42, Mg 2.73, Ca 3.57", "guest's_Bader_charge_e": -0.8, "cell's_moment_μB": 1.0, "guest's_Hirshfeld_moment_μB": 0.64, "highest_filled_level": {"over_the_film's_valence_edge_eV": 2.51, "share_on_the_guest": 0.52}, "lowest_empty_level": {"over_the_film's_valence_edge_eV": 4.15, "share_on_the_guest": 0.58}}}}, "0": {"mean_from_its_crystal_eV": {"r²SCAN": 2.17, "r²SCAN+rVV10": 2.14, "PBEsol": 2.34}, "mean_from_the_free_atom_eV": {"r²SCAN": -3.5, "r²SCAN+rVV10": -3.97, "PBEsol": -4.07, "HSE06": -2.72}, "r²SCAN_lowest_sites": {"cell 1": {"film's_bonds_changed": "none", "neighbours_Å": "O 2.02, O 2.05, Ca 2.90", "guest's_Bader_charge_e": -0.24, "cell's_moment_μB": 0, "highest_filled_level": {"over_the_film's_valence_edge_eV": 1.84, "share_on_the_guest": 0.75}}, "cell 2": {"from_its_crystal_eV": 1.98, "film's_bonds_changed": {"broken": {"Mg–O": 1, "Si–O": 2}, "made": {"Mg–O": 1}}, "neighbours_Å": "O 1.99, O 2.08, Si 2.20, Mg 2.90", "guest's_Bader_charge_e": -0.3, "cell's_moment_μB": 0, "highest_filled_level": {"over_the_film's_valence_edge_eV": 0.6, "share_on_the_guest": 0.59}, "atoms_within_3.6_Å_of_the_guest_xyz": "O 0.36 -1.29 1.47; O -0.07 1.66 -1.24; Si 0.32 1.80 1.23; O -0.10 -2.67 -0.72; Mg -2.46 -0.51 1.46; Si 1.94 -1.48 1.86; O 1.58 2.58 0.72; O -1.07 2.71 1.19; O 0.55 1.40 2.81; Si -1.41 2.04 -2.02; O -2.63 1.82 -0.90; O 2.98 -0.24 1.59; Mg -0.53 -3.13 1.25; O -3.25 -0.98 -0.38; O 2.55 -1.29 -1.93; Mg 1.59 2.79 -1.28; Mg 1.96 -2.75 -0.87; O 3.01 1.29 -1.35; O 1.33 0.68 -3.26"}}}, "+1": {"mean_from_its_crystal_eV": {"r²SCAN+rVV10": 3.0}, "mean_from_the_free_atom_eV": {"r²SCAN+rVV10": -3.11, "PBEsol": -3.06, "HSE06": -2.1, "DD-PBE0": -2.27}, "r²SCAN_lowest_sites": {"cell 1": {"charge_correction_in_that_eV": 0.17, "film's_bonds_changed": {"broken": {"Mg–O": 1}, "made": {"Mg–O": 1}}, "guest's_Bader_charge_e": 0.4, "cell's_moment_μB": 1.0, "guest's_Hirshfeld_moment_μB": 0.73, "highest_filled_level": {"over_the_film's_valence_edge_eV": 0.86, "share_on_the_guest": 0.58}, "lowest_empty_level": {"over_the_film's_valence_edge_eV": 2.55, "share_on_the_guest": 0.68}}, "cell 2": {"from_its_crystal_eV": 3.22, "charge_correction_in_that_eV": 0.12, "film's_bonds_changed": {"broken": {"Ca–O": 1, "Mg–O": 1, "Si–O": 1}, "made": {"Mg–O": 2}}, "neighbours_Å": "O 2.11, O 2.11, O 2.31, O 2.46, Ca 2.72", "guest's_Bader_charge_e": 0.44, "cell's_moment_μB": 1.0, "guest's_Hirshfeld_moment_μB": 0.72, "highest_filled_level": {"over_the_film's_valence_edge_eV": 1.21, "share_on_the_guest": 0.57}, "lowest_empty_level": {"over_the_film's_valence_edge_eV": 2.84, "share_on_the_guest": 0.66}}}}, "+3": {"mean_from_its_crystal_eV": {"r²SCAN": 4.95, "r²SCAN+rVV10": 4.77, "PBEsol": 4.8}, "mean_from_the_free_atom_eV": {"r²SCAN+rVV10": -1.34, "PBEsol": -1.62, "HSE06": -0.76, "DD-PBE0": -1.26}, "r²SCAN_lowest_sites": {"cell 1": {"charge_correction_in_that_eV": 1.5, "film's_bonds_changed": {"broken": {"Ca–O": 6, "Mg–O": 1}, "made": {"Ca–O": 5, "Mg–O": 1}}, "neighbours_Å": "O 2.02, O 2.02, O 2.06, O 2.07, O 2.26", "guest's_Bader_charge_e": 1.26, "cell's_moment_μB": 1.0, "guest's_Hirshfeld_moment_μB": 0.61, "highest_filled_level": {"over_the_film's_valence_edge_eV": -0.75, "share_on_the_guest": 0.45}, "lowest_empty_level": {"over_the_film's_valence_edge_eV": 0.84, "share_on_the_guest": 0.58}, "atoms_within_3.6_Å_of_the_guest_xyz": "O -0.69 -1.81 0.55; O 0.42 1.95 -0.38; O 1.99 -0.52 0.18; O -1.93 0.54 0.53; O 0.54 0.33 2.17; Si 2.06 -0.26 1.85; Mg -1.31 -0.85 2.40; O -0.21 -0.49 -3.04; Ca -0.97 2.26 1.91; O -2.66 -0.23 -1.90; Si -3.19 0.54 -0.57; Ca 0.73 1.65 -2.88; Si 1.65 3.03 -0.48; Si -0.52 -3.42 0.51"}, "cell 2": {"from_its_crystal_eV": 4.7, "charge_correction_in_that_eV": 0.99, "film's_bonds_changed": {"broken": {"Ca–O": 13, "Mg–O": 8, "Si–O": 4}, "made": {"Ca–O": 14, "Mg–O": 13, "Si–O": 3}}, "neighbours_Å": "O 2.02, O 2.04, O 2.09, O 2.12, O 2.48, O 2.55", "guest's_Bader_charge_e": 1.3, "cell's_moment_μB": 1.0, "guest's_Hirshfeld_moment_μB": 0.67, "highest_filled_level": {"over_the_film's_valence_edge_eV": -0.58, "share_on_the_guest": 0.36}, "lowest_empty_level": {"over_the_film's_valence_edge_eV": 0.89, "share_on_the_guest": 0.62}}}}, "+4": {"mean_from_its_crystal_eV": {"r²SCAN": 7.1, "r²SCAN+rVV10": 6.86, "PBEsol": 6.56}, "mean_from_the_free_atom_eV": {"r²SCAN": 1.44, "r²SCAN+rVV10": 0.76, "PBEsol": 0.15, "HSE06": 1.18, "DD-PBE0": 0.67}, "r²SCAN_lowest_sites": {"cell 1": {"charge_correction_in_that_eV": 2.68, "film's_bonds_changed": {"broken": {"Ca–O": 9, "Mg–O": 1}, "made": {"Ca–O": 5, "Mg–O": 1}}, "neighbours_Å": "O 2.01, O 2.02, O 2.03, O 2.05, O 2.07, O 2.09", "guest's_Bader_charge_e": 1.64, "cell's_moment_μB": 0, "highest_filled_level": {"over_the_film's_valence_edge_eV": -1.56, "share_on_the_guest": 0.26}, "lowest_empty_level": {"over_the_film's_valence_edge_eV": 1.16, "share_on_the_guest": 0.48}}, "cell 2": {"from_its_crystal_eV": 7.15, "charge_correction_in_that_eV": 2.17, "film's_bonds_changed": {"broken": {"Ca–O": 12, "Mg–O": 7, "Si–O": 4}, "made": {"Ca–O": 13, "Mg–O": 12, "Si–O": 3}}, "neighbours_Å": "O 2.01, O 2.03, O 2.05, O 2.11, O 2.12, O 2.14", "guest's_Bader_charge_e": 1.59, "cell's_moment_μB": 0, "lowest_empty_level": {"over_the_film's_valence_edge_eV": 0.48, "share_on_the_guest": 0.49}}}}}, "run_times": ["the guest's starting places, by geometry alone, 2 runs: 14 to 15 s each on 4 vCPUs (AMD EPYC 9755).", "relaxations with a learned potential, and not DFT, 24 runs (111 atoms): 6 to 30 s each on one shared H100.", "relaxations at each charge, in r²SCAN at the searches' cutoff, in our DFT code, 2 runs (111 atoms): 222 to 239 s each on one H100.", "relaxations at each charge, in r²SCAN at the searches' cutoff, in our DFT code, 12 runs (111 atoms): 330 to 1,458 s each on 4 vCPUs (AMD EPYC 9755).", "relaxations of the film with the guest taken out, in r²SCAN at the searches' cutoff, in our DFT code, 6 runs (110 atoms): 153 to 806 s each on 4 vCPUs (AMD EPYC 9755).", "single points in r²SCAN, with the search for lower states, in our DFT code, 6 runs (110 atoms): 67 to 237 s each on 8 vCPUs (AMD EPYC 9755).", "single points in r²SCAN, then r²SCAN+rVV10, then PBEsol, with the search for lower states, in our DFT code, 14 runs (110 to 111 atoms): 50 to 375 s each on 8 vCPUs (AMD EPYC, AMD EPYC 9755, Intel Xeon).", "single points in HSE06, then DD-PBE0, with the search for lower states, in our DFT code, 2 runs (110 atoms): 20 to 23 s each on one H200.", "single points in HSE06, then DD-PBE0, with the search for lower states, in our DFT code, 12 runs (111 atoms): 28 to 45 s each on one H100.", "the free atom in r²SCAN, in our DFT code (1 atoms): 597 s on 8 vCPUs (Intel Xeon).", "the free atom in r²SCAN+rVV10, in our DFT code (1 atoms): 1,055 s on 8 vCPUs (Intel Xeon).", "the free atom in PBEsol, in our DFT code (1 atoms): 42 s on 8 vCPUs (AMD EPYC).", "the free atom in HSE06, in our DFT code (1 atoms): 280 s on 8 vCPUs (Intel Xeon).", "the free atom in DD-PBE0, in our DFT code (1 atoms): 157 s on 8 vCPUs (AMD EPYC 9755).", "the guest's own crystal, relaxed in r²SCAN, in our DFT code (1 atoms): 18 s on 8 vCPUs (Intel Xeon).", "the guest's own crystal, relaxed in r²SCAN+rVV10, in our DFT code (1 atoms): 19 s on 8 vCPUs (Intel Xeon).", "the guest's own crystal, relaxed in PBEsol, in our DFT code (1 atoms): 13 s on 8 vCPUs (Intel Xeon)."]}